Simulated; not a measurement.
{"formula": "Mg2MnPd6", "space_group": "P4_2/mnm", "property": "magnetocrystalline anisotropy and orbital moments", "method": {"name": "r²SCAN with spin–orbit coupling, in the projected form, by second variation, summed by tetrahedra, without the spins' canting", "program": "dft", "known_error": "On 20 ferromagnetic metals in our tests, given their measured structures and orders, it had the measured easy direction for 16 and the anisotropy constant within a factor of two for 10, but another order can reverse its sign. r²SCAN has no unique form for spins that can tilt. On 60 random magnets with small cells, in the DFT code but with smearing, older PAW data and coarser k-meshes, the spin–orbit part in its multicollinear form, which we trust less, differed from the projected form's by a median of 21%, and had the other sign for 6."}, "notes": ["These values belong to the calculated collinear order, which may well not be the real one, and another order would have others.", "The anisotropy field is 2K/M, the magnetic hardness is √(K/μ₀M²), and the bound on the energy product is for a coercivity as large as that field.", "The anisotropy is for 0 K, and includes the dipolar energy. We haven't tested the orbital moments against measurements.", "An element's sites are numbered as they come in the structure.", "The remaining notes are on the crystal's structure and ground state.", "r²SCAN can give a metal moments that are too large, or that the real one lacks, and can choose the wrong order."], "caution": "The crystal's structure or ground state is in some doubt; see the notes after the results.", "values": {"anisotropy_constant_MJ_per_m3": 0.055, "anisotropy_energy_meV_per_magnetic_atom": 0.047, "easy_axis": "c", "direction_is_clear_of_the_k_point_error": true, "anisotropy_field_T": 0.36, "magnetic_hardness_parameter": 0.68, "bound_on_the_energy_product_kJ_per_m3": 29, "spin_magnetisation_T": 0.38, "orbital_moments_μB": {"spins along c": {"Mn": 0.016, "Pd1": 0.007, "Pd2": 0.004}, "spins along a": {"Mn": 0.016, "Pd1": 0.005, "Pd2": 0.004}}}, "structure": {"cell": {"a": 8.151, "c": 4.104}, "sites": [["Mg", "4f", 0.3072, 0.3072, 0], ["Mn", "2a", 0, 0, 0], ["Pd", "4g", 0.3606, 0.6394, 0], ["Pd", "8i", 0.0197, 0.6706, 0]], "relaxed_in": "r²SCAN", "starting_structure": "a calculated one from the Alexandria database"}, "ground_state": {"method": "r²SCAN", "program": "dft", "energy_above_hull_meV_per_atom": 20, "magnetic_order": "ferromagnetic", "kind_of_order_is_decided_in_this_method": false}, "notes_on_the_results": {"notes": ["Spin–orbit coupling is added to the collinear state by second variation. In r²SCAN the spin moments within atomic spheres are Mn 4.05, Pd1 0.11, Pd2 0.06 μB.", "The easy axis is c. Spins at right angles to it, along a, cost 0.047 meV per magnetic atom more, so K = 0.055 MJ/m³, to within about 0.019 from the k-points and how they are summed.", "In meV per magnetic atom, the energy along a less that along c is made of +0.0250 from spin–orbit coupling in second variation with smearing, −0.0066 from removing the smearing and +0.0286 from the dipolar fields between the atoms (without a sample's shape). Half the change in each element's spin–orbit energy is Mg −0.0001, Mn −0.0092, Pd +0.0285. That splits what two elements cause together equally between them, and would add up to the first part if second order were exact.", "Orbital moments are means over a site's atoms, projected on orthogonalised (Löwdin) atomic orbitals, in second variation, and positive where parallel to the atom's spin.", "The dipolar part is summed over the spin density of the run without spin–orbit coupling. It leaves out each atom's field on itself, taking an atom to be all the points that lie nearest to it. With touching spheres as the atoms, it would be +0.0280 meV per magnetic atom, in place of +0.0286.", "In its projected form, r²SCAN sees the spin density only along the direction that is being tested, so a tilt of the spins away from that direction has no exchange field. Symmetry lets the spins cant when they lie along some of these directions. The projected form leaves out the energy of that canting, which can exceed the whole anisotropy, and reverse its sign.", "The finest k-mesh has 1,800 points. The directions' energies are summed on it by tetrahedra, which have no smearing but converge more slowly with the k-mesh. The density, the spin and orbital moments and the elements' shares have a Gaussian smearing of 0.1 eV. The PAW data and the cutoff, of 528 eV, are the defaults of the DFT code.", "The remaining notes are on the crystal's structure and ground state.", "The magnetic order is undecided, since the lowest states are too close to rank with confidence."]}, "run_times": {"this_property": ["r²SCAN single point (18 atoms, 225 k-points, spin-polarised): 44 s on 8 vCPUs (Intel Xeon).", "NumPy and SciPy, dipolar sum over the spin density: 18 s on 8 vCPUs (Intel Xeon).", "r²SCAN single point with force-theorem magnetic anisotropy, continued from the converged state (18 atoms, 225 k-points, 1,800-point k-mesh for the non-self-consistent bands, spin-polarised): 11 min on 8 vCPUs (Intel Xeon).", "Together these used 98 vCPU-minutes."]}}